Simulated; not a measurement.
{"formula": "AgPO3", "space_group": "Pnma", "property": "Bader charges", "method": {"name": "r²SCAN, with Bader's analysis of the density", "program": "our DFT code", "known_error": "In our tests on over 100 crystals, our DFT code's and VASP's mean charges of an element differed by 0.01 e in the median, and by about 0.3 e at most, in perchlorates, where our DFT code's match a calculation with all the electrons."}, "notes": ["Sites are numbered by element in the order of the structure's list, and are given only where an element's atoms differ by 0.05 e or more.", "A Bader charge is not an oxidation state: in a salt it's usually smaller, and in an alloy it also counts how the atoms share the space.", "Our own script averages the atoms' charges, and gives any maximum of the density on a bond between two like atoms of a non-metal or metalloid to those atoms.", "The remaining notes are on the crystal's structure and ground state.", "r²SCAN puts Cu's and Ag's filled d levels too high, so such a compound's gap is typically 0.8 to 1.5 eV too narrow, and can close."], "caution": "The crystal's structure or ground state is in some doubt; see the notes after the results.", "values": {"mean_charges_e": {"Ag": 0.72, "P": 3.86, "O": -1.52}, "charges_of_unlike_sites_e": {"O1": -1.61, "O2": -1.48}, "mean_basin_volumes_Å3": {"Ag": 21.4, "P": 2.9, "O": 15.0}}, "structure": {"cell": {"a": 4.459, "b": 11.452, "c": 5.431}, "sites": [["Ag", "4a", 0, 0, 0], ["P", "4c", 0.2673, 0.25, 0.0752], ["O", "4c", 0.421, 0.25, 0.3442], ["O", "8d", 0.3346, 0.1368, 0.9508]], "relaxed_in": "r²SCAN", "starting_structure": "a calculated one from the Alexandria database"}, "ground_state": {"method": "r²SCAN", "program": "our DFT code", "energy_above_hull_meV_per_atom": 60, "magnetic_order": "none"}, "notes_on_the_results": {"notes": ["The remaining notes are on the crystal's structure and ground state.", "The crystal's relaxation moved far from the starting structure.", "The crystal lies 60 meV per atom above another structure of this formula, a measured one (COD 2229539) in space group P2_1/c."]}, "run_times": {"this_property": ["Our DFT code, r²SCAN single point with Bader charges (20 atoms, 168 k-points): 37 s on 4 vCPUs (AMD EPYC)."]}}